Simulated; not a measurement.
{"formula": "ZrMo2O8", "space_group": "C2/c", "property": "lattice thermal conductivity", "of": {"temperature_K": 300}, "method": {"name": "the phonons' Boltzmann equation with three-phonon, four-phonon and isotope scattering, and wave-like tunnelling between branches, on forces from r²SCAN", "program": "The DFT code, phono3py 4.13 and FourPhonon 1.3, with our own scripts for the force constants", "known_error": "In our test of r²SCAN near 300 K on 44 crystals that are bonded in three dimensions, it lay typically 13% above single crystals' measured values and 50% above polycrystals', and one in ten was off by a factor of 2."}, "notes": ["The conductivity is a mean over directions, for the perfect lattice as it is at 0 K, whether or not that survives to this temperature.", "The force constants were fitted to the forces in 70 randomly displaced supercells, with Born charges found by perturbation theory with r²SCAN.", "The strongest bonds set the cubic forces' share, which says little of a loosely held atom.", "The carriers' medians are weighted by the heat that each mode carries, and that of the free path needn't be the product of the other two. These medians follow whichever modes still carry the heat, so more scattering can raise them.", "Branches are counted from the lowest at each wavevector.", "The phonons' mesh has 350 wavevectors, and a listed mode's share of the heat is that of all its equivalent wavevectors together. The modes nearest Γ also stand for the longer waves that the mesh misses, so their shares, and those of the lowest frequencies, depend on the mesh. The four-phonon rates are sampled at random, so the lifetime and share of a mode that is scattered mostly that way can be far off.", "Tunnelling between branches is in the conductivity, and is left out of the shares of the heat and of the medians.", "The grains' walls are taken to scatter every phonon. The values by axis within one grain have the bulk crystal's tunnelling.", "An element's sites are numbered in the order in which the structure lists them.", "Wavevectors q are in the reciprocal axes of the conventional cell.", "The remaining notes are on the crystal's structure and ground state.", "In a wide-gap oxide of Ti, V, Nb, Ta, Mo or W, the gap in r²SCAN is typically 0 to 15% below the measured edge of absorption, by our tests."], "values": {"conductivity_W_per_m_K": 2.3, "conductivity_by_axis_W_per_m_K": {"a": 2.4, "b": 1.9, "c": 2.4}, "principal_conductivities_W_per_m_K": [1.9, 2.3, 2.7], "isotopically_pure_conductivity_W_per_m_K": 2.3, "conductivity_in_100_nm_grains_W_per_m_K": 1.9, "conductivity_by_axis_within_one_100_nm_grain_W_per_m_K": {"a": 2.0, "b": 1.6, "c": 2.1}, "frequency_below_which_heat_is_carried_in_100_nm_grains_cm-1": {"50%": 81, "90%": 589}, "percent_of_heat_by_the_lowest_three_branches_in_100_nm_grains": 46, "lattice_thermal_diffusivity_mm2_per_s": 0.99, "isochoric_heat_capacity_MJ_per_m3_K": 2.3, "heat_carriers": {"median_free_path_nm": 6.8, "median_speed_km_per_s": 2.6, "median_lifetime_ps": 3.3, "percent_of_heat_capacity_that_carries_half_the_heat": 1.1}, "frequency_below_which_heat_is_carried_cm-1": {"50%": 57, "90%": 474}, "percent_of_heat_by_frequency_cm-1": {"0 to 100": 64, "100 to 200": 14, "200 to 300": 6, "300 to 400": 6, "400 to 500": 2, "500 to 600": 2, "600 to 700": 4, "over 700": 4}, "percent_of_heat_by_branch": {"1": 21, "2": 23, "3": 12, "4": 3, "5": 2, "6": 2, "7 to 66": 37}, "modes_that_carry_the_most_heat": [{"branch": 1, "at": "q = (0, 0, 1/7)", "equivalent_wavevectors": 2, "frequency_cm-1": 23, "speed_km_per_s": 3.2, "lifetime_ps": 38, "percent_of_heat": 3.0}, {"branch": 2, "at": "q = (1/5, 0, −1/7)", "equivalent_wavevectors": 2, "frequency_cm-1": 24, "speed_km_per_s": 3.3, "lifetime_ps": 36, "percent_of_heat": 2.8}, {"branch": 1, "at": "q = (1/5, 0, 0)", "equivalent_wavevectors": 2, "frequency_cm-1": 21, "speed_km_per_s": 3.0, "lifetime_ps": 42, "percent_of_heat": 2.7}, {"branch": 1, "at": "q = (1/5, 1/5, −1/7)", "equivalent_wavevectors": 4, "frequency_cm-1": 30, "speed_km_per_s": 3.1, "lifetime_ps": 18, "percent_of_heat": 2.6}, {"branch": 2, "at": "q = (0, 0, 1/7)", "equivalent_wavevectors": 2, "frequency_cm-1": 24, "speed_km_per_s": 3.1, "lifetime_ps": 30, "percent_of_heat": 2.3}, {"branch": 2, "at": "q = (0, 1/5, 1/7)", "equivalent_wavevectors": 4, "frequency_cm-1": 40, "speed_km_per_s": 3.6, "lifetime_ps": 11, "percent_of_heat": 2.2}, {"branch": 2, "at": "q = (0, 1/5, 0)", "equivalent_wavevectors": 2, "frequency_cm-1": 35, "speed_km_per_s": 3.8, "lifetime_ps": 14, "percent_of_heat": 2.0}, {"branch": 2, "at": "q = (1/5, 1/5, −1/7)", "equivalent_wavevectors": 4, "frequency_cm-1": 40, "speed_km_per_s": 3.3, "lifetime_ps": 12, "percent_of_heat": 2.0}], "heat_capacity_weighted_anharmonic_linewidth_percent_of_frequency": 2.9, "cubic_forces_at_classical_thermal_displacements_percent_of_harmonic": 14, "four_phonon_percent_of_heat_carrying_phonons_scattering": 22, "tunnelling_percent_of_conductivity": 21}, "structure": {"cell": {"a": 11.479, "b": 7.92, "c": 7.48, "beta": 122.27}, "sites": [["Zr", "4e", 0, 0.0198, 0.25], ["Mo", "8f", 0.2171, 0.2782, 0.7584], ["O", "8f", 0.0938, 0.1135, 0.5805], ["O", "8f", 0.1323, 0.4619, 0.6656], ["O", "8f", 0.1465, 0.2035, 0.2871], ["O", "8f", 0.1537, 0.1645, 0.9384]], "relaxed_in": "r²SCAN", "starting_structure": "a measured one from the Crystallography Open Database"}, "ground_state": {"method": "r²SCAN", "program": "dft", "energy_above_hull_meV_per_atom": 0, "magnetic_order": "none"}, "notes_on_the_results": {"notes": ["The direction of the lowest principal value lies along b.", "The conductivity would be 29% higher without four-phonon scattering, and unchanged in the relaxation-time approximation.", "Our own correction for the longest sound waves, which phono3py's mesh samples poorly, gives 11% of the conductivity.", "Tunnelling isn't calculated again for the mean values without four-phonon scattering, with one isotope of each element and in grains, but is held at 0.48 W/(m K).", "By the fitted force constants, the lowest optical mode at Γ is 65 cm⁻¹, with 51% of its kinetic energy on Mo and 49% on O (25% on O2 and 19% on O3); and the lowest mode of the waves that double the cell, at q = (1/2, 1/2, 0), is 38 cm⁻¹, with 37% of its kinetic energy on O (17% on O2), 36% on Mo and 27% on Zr. Under 40 cm⁻¹ the fit can be off by tens of cm⁻¹, and can hide a weak instability.", "A separate calculation of its harmonic spectrum, by frozen waves, found no imaginary mode at its own wavevectors."]}, "run_times": {"this_property": ["Drawing of randomly displaced supercells: 2 s on 4 vCPUs (AMD EPYC).", "r²SCAN single point, 56 runs: from 8 s (110 atoms, 2 k-points) to 28 s (110 atoms, 6 k-points) on 16 vCPUs (AMD EPYC), summing to 15 min.", "r²SCAN single point, 18 runs: from 22 s (66 atoms, 4 k-points) to 27 s (88 atoms, 2 k-points) on 4 vCPUs (AMD EPYC), summing to 7.4 min.", "r²SCAN DFPT permittivity and Born charges with their ground state (22 atoms, 36 k-points, further k-points of its own for the field's response): 19 s on 16 vCPUs (AMD EPYC).", "phono3py and FourPhonon, phonon Boltzmann transport with three-phonon scattering and randomly sampled four-phonon processes, after a fit of force constants to given forces (22 atoms, 350 three-phonon q-points): 7.4 min on 16 vCPUs (AMD EPYC).", "Together these used 6.6 vCPU-hours."]}}